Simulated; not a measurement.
{"film": "amorphous Si₃N₄", "guest": "Sn", "charge": "0", "method": "Plane-wave PAW DFT in our DFT code, at Γ, in fixed periodic cells with one added atom of the guest. Many starts were proposed by a learned potential, and r²SCAN found every structure here, with a cutoff of 330 eV, coarse grids and a held total spin. Energies are single points at those structures, with a free spin and the program's search for lower electronic states, in r²SCAN, r²SCAN+rVV10 and PBEsol at 570 eV, and in HSE06 and DD-PBE0 at 510 eV. (The cutoffs are smooth, and the program's warnings quote their upper ends, 10% higher.) Another method may prefer another site, spin or path than r²SCAN's. DD-PBE0 is PBE0 with 1/ε∞ of exact exchange, here 0.24. A full shell with a wide gap was tested for a magnetic state only in r²SCAN. There is no spin–orbit coupling, and no thermal or zero-point term. A cell's highest filled and lowest empty Kohn–Sham levels are given where they lie at the guest, shifted for its images, which can put them outside the gap.", "cells": "The film is modelled by 6 periodic cells, with no surface, which were chosen from 32 for a low energy, a wide gap and few dangling bonds. First learned NEP potentials quenched them from the melt at a median rate of about 20 K/ps and a chosen density, with springs against gas molecules, and the learned PET-MAD-S 1.6 annealed those. r²SCAN, in an earlier build of our DFT code, then aged each by keeping whichever of over 100 local disturbances lowered it, and r²SCAN+rVV10 relaxed it to zero stress. This record uses 4 of them.", "check_against_measurements": "This film and charge haven't been checked. In the method's main check, which it missed, singly charged ions' barriers in SiO₂ and As₂Se₃ were about a quarter too low. Six looser comparisons were from 56% too low to 31% too high, and four disputed or doubtful measurements were missed by factors of 2 to 9.", "known_errors": "Cells' barriers scatter by a median 21% of their mean. A missed chain leaves a barrier too high, and a missed site too low. Searched twice as hard from another seed, 11 barriers under 2.8 eV moved by a mean of 7% (37% at worst). Higher ones are usually too high: 11 moved by a mean of 12% (39% at worst), mostly downwards. The RPA, at r²SCAN's structures, differed from 113 full shells' barriers by a mean of 4%, and VASP's r²SCAN from 14 barriers by 1%. In cells four times as large, 9 barriers at charge +1 moved by a mean of 1.4%, and 3 other saddles weren't found again. Real films have rarer and deeper traps, and other defects, than a few small cells do.", "film_alone": {"atoms_in_a_cell": {"N": 64, "Si": 48}, "density_g_per_cm3": 3.08, "r²SCAN_permittivity_at_Γ_as_a_median_of_three_cells": {"static": 8.44, "optical": 4.11}, "gap_at_Γ_eV": {"r²SCAN": 3.44, "r²SCAN+rVV10": 3.4, "PBEsol": 2.91, "HSE06": 4.31, "DD-PBE0": 4.98}, "flaws_summed_over_these_cells": {"N with 4 bonds": 14, "N with 2 bonds": 8, "Si with 5 bonds": 6}}, "definitions": "A cell's barrier is the highest top on the lowest chain of hops found that takes the guest from its lowest site to a site at least 10 Å away, and counts from the lowest site. The search, in r²SCAN, pulled the guest from the low sites in many directions, ran elastic bands between some of them, converged the saddles that mattered, and relaxed to both sides of each. The other methods were run only at the first site and r²SCAN's one or two highest tops, so they can miss their own highest. It's that atom's own barrier, with no field and no other defect. The charge is the whole cell's, and the barrier has no correction for its images. The film's strain energy is that of its atoms as they stand, with the guest taken away, over the untouched film. Its lasting change compares the last site with the first, each emptied and relaxed. Two of the film's atoms count as bonded up to 0.33 Å over their covalent radii's sum, unless both are Si, Ge, B or P and they share two or more N, O or C neighbours. A bond is listed as broken or made only if their distance also changes by over 0.5 Å, and a metal's contacts with metals, Si or Ge aren't listed.", "this_charge's_mean_energy_over_the_stablest_at_mid-gap_eV": {"r²SCAN": 0.0, "HSE06": 0.0}, "methods_spread_percent_of_r²SCAN's": 3, "methods_agree_on_the_cells'_order": true, "rates": {"about": "log₁₀ of the rate a second of such a move, from each method's mean barrier, with an assumed prefactor of 10¹³ a second, no field, and the film and the charge unchanged. An error of 0.2 eV is 1.5 powers of ten at 400 °C.", "100 °C": {"r²SCAN": -63.7, "r²SCAN+rVV10": -64.3, "PBEsol": -61.7, "HSE06": -63.7, "DD-PBE0": -63.8, "r²SCAN's_slowest_and_fastest_cells": [-70.7, -51.2]}, "400 °C": {"r²SCAN": -29.5, "r²SCAN+rVV10": -29.8, "PBEsol": -28.4, "HSE06": -29.5, "DD-PBE0": -29.6, "r²SCAN's_slowest_and_fastest_cells": [-33.4, -22.6]}}, "by_cell": {"cell 1": {"search": "6 paths that a learned potential proposed, 1057 pulls (407 of them drawing together atoms of the film that had lost a bond) and 27 bands met 295 sites and 119 converged saddles, in 35,385 force calls, of which the last 4,560 gained little or nothing.", "r²SCAN": {"lowest_site": {"film's_bonds_changed": {"broken": {"Si–N": 5}, "made": {"Si–N": 9, "Si–Si": 1}}, "neighbours_Å": "N 2.30, N 2.31, N 2.44", "guest's_Bader_charge_e": 1.26, "cell's_moment_μB": 0, "film's_strain_energy_eV": 3.4, "atoms_within_3.6_Å_of_the_guest_xyz": "N 0.63 1.74 1.37; N 1.71 1.13 -1.08; N -1.33 1.72 -1.11; Si 1.34 2.55 -0.03; N 1.00 -0.46 2.70; N 2.35 -1.71 0.62; N -0.17 0.40 -3.04; N -1.45 -2.62 -0.92; Si -2.80 0.86 -1.32; Si 1.43 -2.02 2.13; N -0.03 -2.82 1.67; Si 1.56 0.47 -2.86; Si -0.72 2.34 2.38; N -3.39 -0.54 -0.53; Si 1.93 1.22 2.66; Si -0.35 -3.54 0.15; Si -1.31 3.29 -0.34; Si -2.89 -2.13 -0.06"}, "highest_top": {"distance_from_the_lowest_site_Å": 9.7, "film's_bonds_changed_since_then": {"broken": {"Si–N": 2}}, "neighbours_Å": "N 2.25, N 2.46, N 2.56, N 2.65, Si 2.74, Si 2.77, Si 2.82", "guest's_Bader_charge_e": 0.97, "cell's_moment_μB": 0.0, "guest's_Hirshfeld_moment_μB": 0.23, "lowest_empty_level": {"over_the_film's_valence_edge_eV": 1.62, "share_on_the_guest": 0.24}, "film's_strain_energy_eV": 2.82, "atoms_within_3.6_Å_of_the_guest_xyz": "N -1.81 -1.00 0.88; N 1.03 2.20 0.35; N 1.66 0.06 1.95; N -0.60 1.36 -2.20; Si 0.90 2.20 -1.35; N -1.17 -1.59 -1.90; Si -0.65 2.34 1.33; Si 2.03 -1.54 1.23; N 0.45 -2.37 1.58; Si -2.48 -1.35 -0.75; Si -0.57 -0.25 -2.97; Si -1.03 -1.78 2.24; Si 2.32 1.57 1.32; Si -2.88 0.40 1.10; N 2.88 -1.31 -0.28; N 2.25 1.26 -1.89; N -3.26 0.23 -0.64; N -2.14 1.67 2.05; Si 3.39 0.27 -0.93"}, "hops": [{"top_eV": 3.61, "neighbours_at_the_top_Å": "N 2.16, N 2.28, N 2.35", "next_site_eV": 2.0, "neighbours_there_Å": "N 2.16, N 2.37, N 2.49, N 2.58, N 2.62", "guest_moves_Å": 4.8, "film's_largest_move_Å": 0.2}, {"top_eV": 3.81, "neighbours_at_the_top_Å": "N 2.19, N 2.43, N 2.54, N 2.57", "next_site_eV": 2.91, "neighbours_there_Å": "N 2.36, N 2.57, N 2.57, N 2.57, N 2.62, N 2.64, Si 2.77", "guest_moves_Å": 4.1, "film's_largest_move_Å": 0.2}, {"top_eV": 3.08, "neighbours_at_the_top_Å": "N 2.33, N 2.55, N 2.58, N 2.61, N 2.63, N 2.64, Si 2.74", "next_site_eV": 2.85, "neighbours_there_Å": "N 2.25, N 2.48, N 2.50, N 2.55", "guest_moves_Å": 0.6, "film's_largest_move_Å": 0.6}, {"top_eV": 3.73, "neighbours_at_the_top_Å": "N 2.16, N 2.43, N 2.55, N 2.56, Si 2.72", "next_site_eV": 1.83, "neighbours_there_Å": "N 2.11, N 2.34, N 2.50, N 2.58, N 2.61", "guest_moves_Å": 3.9, "film's_largest_move_Å": 0.3}, {"top_eV": 4.39, "neighbours_at_the_top_Å": "N 2.22, N 2.32, N 2.34, N 2.44, N 2.60, Si 2.68", "next_site_eV": 2.52, "neighbours_there_Å": "N 2.25, N 2.44, N 2.44, N 2.47, N 2.59, Si 2.63, Si 3.01", "guest_moves_Å": 4.4, "film's_largest_move_Å": 0.4}, {"top_eV": 4.75, "neighbours_at_the_top_Å": "N 2.25, N 2.46, N 2.56, N 2.65, Si 2.74, Si 2.77, Si 2.82", "next_site_eV": 4.13, "neighbours_there_Å": "N 2.24, N 2.32, Si 2.57, N 2.60", "guest_moves_Å": 1.6, "film's_largest_move_Å": 1.5, "lesser_sites_passed": 1}], "film's_bonds_changed_at_the_end": {"broken": {"Si–N": 4, "Si–Si": 1}, "made": {"Si–N": 2}}, "lasting_change_in_the_film_eV": -0.32}}, "cell 2": {"search": "8 paths that a learned potential proposed, 328 pulls (123 of them drawing together atoms of the film that had lost a bond) and 5 bands met 179 sites and 38 converged saddles, in 13,644 force calls, of which the last 7,143 gained little or nothing.", "r²SCAN": {"lowest_site": {"film's_bonds_changed": {"broken": {"Si–N": 2}, "made": {"Si–N": 2, "Si–Si": 1}}, "neighbours_Å": "N 2.23, N 2.39, Si 2.90", "cell's_moment_μB": 0, "lowest_empty_level": {"over_the_film's_valence_edge_eV": 2.65, "share_on_the_guest": 0.45}, "film's_strain_energy_eV": 5.69, "atoms_within_3.6_Å_of_the_guest_xyz": "N 0.35 1.76 1.34; N 0.80 -1.27 1.86; N -1.40 -2.33 -0.19; N 0.95 -2.05 -1.56; N 0.99 0.39 -2.59; Si -0.80 -2.13 -1.81; Si 0.98 0.54 2.69; N -2.96 -0.18 -0.37; N -1.48 -0.68 -2.52; Si -1.21 2.13 2.01; Si 1.96 -0.95 -2.47; N 2.53 2.05 -0.69; Si 1.67 1.90 -2.22; Si -2.95 -1.64 0.56; N 2.51 1.18 2.03; Si 2.06 2.59 1.01; N 0.33 2.93 -1.84; Si -2.87 0.22 -2.01; N 3.28 -1.10 0.69; Si 2.34 -2.24 1.46; N -0.77 0.97 3.35; Si -0.41 0.16 -3.56"}, "highest_top": {"distance_from_the_lowest_site_Å": 6.4, "film's_bonds_changed_since_then": {"broken": {"Si–N": 4, "Si–Si": 1}, "made": {"Si–N": 2}}, "neighbours_Å": "N 2.03, Si 2.36, Si 2.43, N 2.47, Si 2.51", "guest's_Bader_charge_e": 0.8, "cell's_moment_μB": 0, "highest_filled_level": {"over_the_film's_valence_edge_eV": 0.81, "share_on_the_guest": 0.15}, "lowest_empty_level": {"over_the_film's_valence_edge_eV": 2.11, "share_on_the_guest": 0.34}, "film's_strain_energy_eV": 7.83, "atoms_within_3.6_Å_of_the_guest_xyz": "N 1.09 -0.85 1.48; Si -0.31 2.20 -0.81; Si -1.84 -1.35 0.84; N -0.64 1.08 -2.12; Si 0.72 0.84 2.25; N -0.87 1.33 2.22; N 1.63 1.94 1.18; N -2.74 -0.68 -0.54; Si -2.17 0.25 -1.92; Si 0.83 -2.59 1.03; N -0.91 -2.76 0.56; N 3.29 -0.42 -0.20; Si 3.10 1.10 0.65; N 1.84 -1.67 -2.28; N 2.24 1.09 -2.30; N -1.76 2.90 -0.30; Si 0.76 1.09 -3.20"}, "hops": [{"top_eV": 2.91, "neighbours_at_the_top_Å": "N 2.16, N 2.33, N 2.56, Si 2.64, N 2.67", "next_site_eV": 0.53, "neighbours_there_Å": "N 2.21, N 2.42, N 2.49, Si 2.56, Si 2.70", "guest_moves_Å": 0.6, "film's_largest_move_Å": 1.4}, {"top_eV": 3.93, "neighbours_at_the_top_Å": "N 2.00, N 2.19, Si 2.40, Si 3.06", "next_site_eV": 0.03, "neighbours_there_Å": "N 2.07, N 2.12, N 2.36, Si 2.49, N 2.70", "guest_moves_Å": 1.5, "film's_largest_move_Å": 1.7, "lesser_sites_passed": 6}, {"top_eV": 5.51, "neighbours_at_the_top_Å": "N 1.93, N 2.27, Si 2.43, N 2.46, N 2.48", "next_site_eV": 1.66, "neighbours_there_Å": "N 2.27, N 2.33, N 2.46, N 2.52, N 2.54, N 2.63, Si 2.69", "guest_moves_Å": 5.0, "film's_largest_move_Å": 1.5, "lesser_sites_passed": 3}, {"top_eV": 5.59, "neighbours_at_the_top_Å": "N 2.09, N 2.31, N 2.36, N 2.40, Si 2.49, Si 2.60, N 2.64", "next_site_eV": 0.96, "neighbours_there_Å": "N 2.02, N 2.10, N 2.40, Si 2.42, Si 2.59", "guest_moves_Å": 4.9, "film's_largest_move_Å": 1.2, "lesser_sites_passed": 5}, {"top_eV": 3.56, "neighbours_at_the_top_Å": "N 2.06, N 2.08, N 2.37, Si 2.57, Si 2.60, N 2.62", "next_site_eV": 1.12, "neighbours_there_Å": "N 2.00, N 2.09, N 2.40, Si 2.48, Si 2.52", "guest_moves_Å": 0.7, "film's_largest_move_Å": 2.0, "lesser_sites_passed": 1}, {"neighbours_at_the_top_Å": "N 2.03, Si 2.36, Si 2.43, N 2.47, Si 2.51", "next_site_eV": 0.53, "neighbours_there_Å": "N 2.21, N 2.42, N 2.49, Si 2.56, Si 2.70", "guest_moves_Å": 8.0, "film's_largest_move_Å": 1.2, "lesser_sites_passed": 7}], "film's_bonds_changed_at_the_end": {"broken": {"Si–N": 1, "Si–Si": 1}, "made": {"Si–N": 1}}, "lasting_change_in_the_film_eV": -2.48}}, "cell 3": {"search": "6 paths that a learned potential proposed, 417 pulls and 24 bands met 103 sites and 32 converged saddles, in 13,878 force calls, of which the last 5,158 gained little or nothing.", "r²SCAN": {"lowest_site": {"film's_bonds_changed": {"broken": {"Si–N": 1}}, "neighbours_Å": "N 2.33, N 2.34, N 2.67", "guest's_Bader_charge_e": 1.06, "cell's_moment_μB": 0, "film's_strain_energy_eV": 3.26, "atoms_within_3.6_Å_of_the_guest_xyz": "N -0.11 -0.89 -2.15; N -1.65 -1.65 -0.09; N -0.29 -0.72 2.55; N -2.48 0.44 1.16; Si -2.89 -0.55 -0.27; Si 1.08 0.26 -2.77; N 1.97 -1.96 1.32; N 1.29 2.82 0.32; Si -1.38 0.15 -2.83; Si 0.66 0.80 2.99; N 2.35 0.90 -1.94; Si -1.24 2.62 -1.40; Si 0.70 -2.14 2.33; N -0.40 2.05 2.53; Si -2.07 -0.49 2.59; Si -0.18 3.13 1.21; N -1.63 3.00 0.27; Si 2.68 1.94 0.94; N -2.88 0.22 -1.89; Si -1.22 -3.24 -0.14; N 2.31 1.18 2.46; Si 0.37 -2.57 -2.49"}, "highest_top": {"distance_from_the_lowest_site_Å": 4.9, "film's_bonds_changed_since_then": {"broken": {"Si–N": 5}, "made": {"Si–N": 4}}, "neighbours_Å": "N 2.00, N 2.23, Si 2.42, Si 2.44", "guest's_Bader_charge_e": 0.73, "cell's_moment_μB": 0, "film's_strain_energy_eV": 9.06, "atoms_within_3.6_Å_of_the_guest_xyz": "N 0.83 -1.33 1.25; N -1.88 -0.91 -0.79; Si 2.15 -0.04 -1.11; Si -1.62 1.78 0.35; Si 1.00 -0.24 2.51; Si -1.81 0.44 -2.08; N -1.43 2.03 -1.38; Si -0.97 -2.63 -0.57; N -0.42 -0.10 -2.88; N 0.66 -3.03 -0.75; N -0.77 2.73 1.46; N -0.54 0.28 3.14; N 3.06 1.15 -0.27; N 2.13 1.04 2.30; N -1.28 -2.88 1.09; Si -3.31 -0.61 0.19; N 2.90 -1.57 -0.79; N -3.19 1.07 0.64; N 2.22 0.89 -2.52"}, "hops": [{"top_eV": 2.78, "neighbours_at_the_top_Å": "N 2.35, N 2.38, Si 2.56, N 2.68", "next_site_eV": 1.31, "neighbours_there_Å": "N 2.10, N 2.37, Si 2.53, Si 2.81", "guest_moves_Å": 1.2, "film's_largest_move_Å": 2.1}, {"top_eV": 4.82, "neighbours_at_the_top_Å": "N 2.09, N 2.45, Si 2.47, N 2.58", "next_site_eV": 2.28, "neighbours_there_Å": "N 1.98, N 2.09, N 2.13, N 2.21, Si 2.46, N 2.64", "guest_moves_Å": 2.3, "film's_largest_move_Å": 1.1}, {"top_eV": 4.15, "neighbours_at_the_top_Å": "N 1.98, N 2.04, Si 2.45", "next_site_eV": 3.31, "neighbours_there_Å": "N 1.98, N 2.08, Si 2.54, Si 2.55, N 2.65", "guest_moves_Å": 1.3, "film's_largest_move_Å": 1.5, "lesser_sites_passed": 1}, {"top_eV": 6.0, "neighbours_at_the_top_Å": "N 2.00, N 2.23, Si 2.42, Si 2.44", "next_site_eV": 3.1, "neighbours_there_Å": "N 2.06, N 2.16, N 2.32", "guest_moves_Å": 2.2, "film's_largest_move_Å": 2.2, "lesser_sites_passed": 6}, {"top_eV": 5.01, "neighbours_at_the_top_Å": "N 2.14, N 2.31, N 2.50, N 2.63", "next_site_eV": 1.14, "neighbours_there_Å": "N 2.20, N 2.36, N 2.36, N 2.50, Si 3.05", "guest_moves_Å": 3.1, "film's_largest_move_Å": 1.9, "lesser_sites_passed": 2}, {"top_eV": 3.42, "neighbours_at_the_top_Å": "N 2.21, N 2.26, N 2.50, N 2.51, Si 2.55, Si 2.70", "next_site_eV": 2.49, "neighbours_there_Å": "N 2.12, N 2.29, Si 2.47, N 2.57, Si 2.77", "guest_moves_Å": 1.0, "film's_largest_move_Å": 0.9}], "film's_bonds_changed_at_the_end": {"broken": {"Si–N": 1}, "made": {"Si–N": 1}}, "lasting_change_in_the_film_eV": 0.0}}, "cell 4": {"search": "15 paths that a learned potential proposed, 564 pulls (216 of them drawing together atoms of the film that had lost a bond) and 17 bands met 195 sites and 75 converged saddles, in 22,854 force calls, of which the last 7,379 gained little or nothing. It had gone on from a lower site that was found after it first ended.", "r²SCAN": {"lowest_site": {"film's_bonds_changed": {"broken": {"Si–N": 4}, "made": {"Si–N": 5, "Si–Si": 1}}, "neighbours_Å": "N 2.08, N 2.44, N 2.57", "guest's_Bader_charge_e": 1.25, "cell's_moment_μB": 0, "film's_strain_energy_eV": 3.6, "atoms_within_3.6_Å_of_the_guest_xyz": "N 0.61 -1.15 1.62; N -0.94 1.80 1.36; N 2.07 1.50 0.15; N 0.69 1.53 -2.18; Si 0.98 -2.66 0.91; N 1.68 -2.42 -0.63; Si -2.38 1.99 0.32; Si 1.38 2.67 -1.00; N -3.22 0.48 0.21; N -1.81 2.52 -1.19; Si 1.35 -0.50 3.00; Si -1.32 1.03 2.91; Si 1.69 0.30 -2.99; Si -0.90 2.11 -2.63; N -0.68 -2.72 -2.11; Si 0.98 -2.62 -2.21"}, "highest_top": {"distance_from_the_lowest_site_Å": 7.2, "film's_bonds_changed_since_then": {"broken": {"Si–N": 8}, "made": {"Si–N": 5}}, "neighbours_Å": "N 2.23, N 2.32, N 2.40, N 2.58", "guest's_Bader_charge_e": 1.28, "cell's_moment_μB": 0, "highest_filled_level": {"over_the_film's_valence_edge_eV": 1.36, "share_on_the_guest": 0.28}, "film's_strain_energy_eV": 7.54, "atoms_within_3.6_Å_of_the_guest_xyz": "N 0.66 1.40 -1.60; N -1.18 -1.91 0.61; N -0.47 2.20 0.85; N 1.53 0.54 2.02; N 0.68 -2.05 -1.64; Si -0.12 -2.79 -0.27; N -1.30 -0.19 -2.50; Si 0.99 2.17 1.56; Si -0.81 1.44 -2.37; Si -1.52 -1.66 2.24; N -1.94 -0.02 2.59; Si 1.37 2.78 -1.05; N -2.05 2.14 -1.42; Si -0.18 -1.38 -3.01; Si 3.05 0.89 1.21; Si -1.75 2.98 0.04; N 2.48 2.40 0.37"}, "hops": [{"top_eV": 2.08, "neighbours_at_the_top_Å": "N 2.09, N 2.26, N 2.40, Si 3.06", "next_site_eV": 0.35, "neighbours_there_Å": "N 2.19, N 2.40, N 2.44, N 2.45", "guest_moves_Å": 3.1, "film's_largest_move_Å": 0.4}, {"top_eV": 2.27, "neighbours_at_the_top_Å": "N 2.40, N 2.44, N 2.57", "next_site_eV": 1.83, "neighbours_there_Å": "N 2.37, N 2.42, N 2.58", "guest_moves_Å": 1.6, "film's_largest_move_Å": 1.1, "lesser_sites_passed": 1}, {"top_eV": 2.62, "top_is": "the highest point of a pull or a band, as no saddle converged", "neighbours_at_the_top_Å": "N 2.34, N 2.40, Si 3.02", "next_site_eV": 2.25, "neighbours_there_Å": "N 2.34, N 2.40, Si 3.01", "guest_moves_Å": 0.2, "film's_largest_move_Å": 1.3}, {"top_eV": 5.78, "neighbours_at_the_top_Å": "N 2.23, N 2.32, N 2.40, N 2.58", "next_site_eV": 4.87, "neighbours_there_Å": "N 2.06, N 2.27, N 2.28, N 2.54, Si 2.69", "guest_moves_Å": 3.8, "film's_largest_move_Å": 2.1, "lesser_sites_passed": 1}, {"top_eV": 5.37, "neighbours_at_the_top_Å": "N 2.00, N 2.20, Si 2.78", "next_site_eV": 5.16, "neighbours_there_Å": "N 2.06, N 2.38, N 2.54", "guest_moves_Å": 1.8, "film's_largest_move_Å": 0.3}, {"top_eV": 5.5, "neighbours_at_the_top_Å": "N 2.45, N 2.48, N 2.49, N 2.60", "next_site_eV": 0.62, "neighbours_there_Å": "N 2.09, N 2.50", "guest_moves_Å": 1.6, "film's_largest_move_Å": 2.0, "lesser_sites_passed": 1}], "film's_bonds_changed_at_the_end": {"broken": {"Si–N": 3}, "made": {"Si–N": 2}}, "lasting_change_in_the_film_eV": 0.83}}}, "doubts": ["Some of these results are doubtful; see the notes after them."], "notes_on_the_results": {"doubts": ["At the highest top in cell 1, in HSE06 and DD-PBE0, much of the spin lies in the film, away from the guest.", "At the highest top in cell 1, the state in r²SCAN, r²SCAN+rVV10, PBEsol, HSE06 and DD-PBE0 has opposite spins on different atoms, but the structure was found without spin.", "At the highest top in cell 1, the program questions the state or energy in r²SCAN+rVV10, PBEsol, HSE06 and DD-PBE0 (unconfirmed_state).", "In cell 1 the single points put the barrier far from the search's own, so an electronic state probably differs.", "At the lowest site in cell 1, the guest binds to or undoes a flaw of the cell's own (N with 2 bonds, N with 4 bonds), which may hold some of the charge, and may be rarer in a real film.", "At the lowest site in cell 2, the guest binds to or undoes a flaw of the cell's own (N with 4 bonds), which may hold some of the charge, and may be rarer in a real film.", "At the lowest site in cell 3, the guest binds to or undoes a flaw of the cell's own (N with 2 bonds, N with 4 bonds), which may hold some of the charge, and may be rarer in a real film.", "In cell 3 the guest leaves the film damaged, so a lower way probably exists, which may be a collective one.", "In the single step over the highest top in cell 3, one of the film's atoms moves 0.6 Å, and the guest only 0.2 Å. That may be what frees the guest, or a lower chain may avoid it.", "At the lowest site in cell 4, the guest binds to or undoes a flaw of the cell's own (N with 2 bonds, N with 4 bonds, Si with 5 bonds), which may hold some of the charge, and may be rarer in a real film."]}, "run_times": ["further relaxations at one charge, in r²SCAN at the searches' cutoff, in our DFT code, 4 runs (113 atoms): 638 to 989 s each on 8 vCPUs (AMD EPYC).", "a stretch of the search for hops, in r²SCAN at the searches' cutoff, in our DFT code, 15 runs (113 atoms): 812 to 7,744 s each on 8 vCPUs (AMD EPYC).", "searches for saddles and their ends with a learned potential, and not DFT, 10 runs (113 atoms): 99 to 509 s each on one shared H100.", "saddles from proposed paths, in r²SCAN at the searches' cutoff, in our DFT code, 4 runs (113 atoms): 2,476 to 6,532 s each on 8 vCPUs (AMD EPYC).", "a stretch of the search for hops, in r²SCAN at the searches' cutoff, in our DFT code, 4 runs (113 atoms): 3,055 to 7,586 s each on 16 vCPUs (AMD EPYC, Intel Xeon, Intel Xeon 6975P-C).", "bands that could complete a lower chain, in r²SCAN at the searches' cutoff, in our DFT code, 6 runs (113 atoms): 40 to 87 s each on one H100.", "a stretch of the search for hops, in r²SCAN at the searches' cutoff, in our DFT code, 4 runs (113 atoms): 262 to 740 s each on one H100.", "single points in r²SCAN, with the search for lower states, in our DFT code, 17 runs (112 to 113 atoms): 33 to 848 s each on 8 vCPUs (AMD EPYC, AMD EPYC 9755, Intel Xeon 6975P-C, Intel Xeon Platinum 8259CL).", "single points in r²SCAN, then r²SCAN+rVV10, then PBEsol, with the search for lower states, in our DFT code, 8 runs (113 atoms): 101 to 644 s each on 8 vCPUs (AMD EPYC, AMD EPYC 9755, Intel Xeon 6975P-C).", "single points in HSE06, then DD-PBE0, with the search for lower states, in our DFT code, 5 runs (113 atoms): 23 to 83 s each on one H100.", "relaxations of the film with the guest taken out, in r²SCAN at the searches' cutoff, in our DFT code, 5 runs (112 atoms): 180 to 258 s each on 4 vCPUs (AMD EPYC, AMD EPYC 9755).", "single points in HSE06, then DD-PBE0, with the search for lower states, in our DFT code, 3 runs (113 atoms): 21 to 25 s each on one H200.", "saddles from proposed paths, in r²SCAN at the searches' cutoff, in our DFT code (113 atoms): 38 s on one H100."]}